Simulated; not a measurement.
{"material": "amorphous Si₄₇C₃₀N₁₇H₆ at 2.497 g/cm³", "nominal_atomic_percent": {"C": 30.0, "H": 6.0, "N": 17.0, "Si": 47.0}, "how_its_cells_were_made": "Learned potentials (NEPs) cooled 6 melts of about 105 atoms (starting temperature 3600 to 4000 K) at 8.8 to 540 K/ps, at the stated density. Of several coolings of each, the amorphous one of lowest energy was annealed by the learned potential PET-MAD. The amorphous ones were 5 from the NEP fitted to PBEsol. VASP, in r²SCAN+rVV10 without spin, then relaxed each glass's atoms at 0 K. Springs hindered gas molecules from forming while it was hot. The density is an input. So fast a quench leaves far more dangling bonds than a real film has, and the composition may really crystallise or unmix.", "remarks": ["Some of these results are doubtful; see the notes after them."], "cells": 5, "density": {"method": "It's an input.", "g_per_cm3": 2.5}, "pressure": {"method": "The static pressure at that density, in r²SCAN+rVV10 by our DFT code.", "known_error": "It was within 1.5 GPa of VASP's in 19 films. It depends on the quench, and isn't a prediction of a deposited film's stress.", "gpa": -9.5}, "thermal_conductivity": {"method": "Calculated by the harmonic theory of Allen and Feldman, in r²SCAN+rVV10 without spin, by our plane-wave PAW DFT code. That relaxed each cell's atoms again at its volume, to 0.003 eV/Å, and found its force constants by perturbation theory, at 500 eV and the k-point (¼, ¼, ¼). They were interpolated to 4×4×4 wavevectors, with the long-ranged forces of the Born charges. A mode's diffusivity sums its couplings to the others by the heat flux, and we gave that sum's delta function a Gaussian's standard deviation of 1.6 to 1.7 meV, which is four spacings of the lower half of the modes. The modes have Bose–Einstein statistics, and the structure is frozen at every temperature. Anharmonicity, the long free paths of sound waves, any electrons' heat and a film's interfaces are left out.", "known_error": "It failed its check, and can read far too low. For 17 films of silicon nitride, silicon and carbon at room temperature, it gave a median 0.7 of the measured value, and 0.4 to 1.0 for eight in ten. It told them apart no better than one constant does. Hydrogenated silicon came out at a third of the measured value, and a bulk diamond-like carbon at under a tenth. Three carbon films read 0.8 to 1.5 at room temperature, and 0.4 to 0.9 at 100 K.", "numerical_tests": "In tests on ten networks' cells, more k-points moved the value at 300 K by 1% or less, and the Born charges' forces by up to 3%. Twice the atoms raised silicon's by 11%. VASP's force constants, with our own sum, agreed within about 1% in one cell.", "cautions": ["Some of these results are doubtful; see the notes after them."], "at_300_k_w_per_m_k": 1.1, "its_standard_error_over_the_cells": 0.02, "by_cell_at_300_k_w_per_m_k": {"1": 1.05, "2": 1.15, "3": 1.12, "4": 1.07, "5": 1.14}, "thermal_diffusivity_at_300_k_mm2_per_s": 0.578, "by_temperature_w_per_m_k": {"100 K": 0.45, "150 K": 0.702, "200 K": 0.883, "250 K": 1.01, "300 K": 1.1, "400 K": 1.22, "500 K": 1.29, "600 K": 1.33}, "notes_on_the_results": {"cautions": ["In cell 3, halving or doubling the Gaussian changes the value at 300 K by 11%.", "In every cell, halving or doubling the Gaussian changes the value at 100 K by 15 to 24%."]}}, "minimum_thermal_conductivity": {"method": "Cahill and Pohl's formula, for comparison, with the speeds of sound from Voigt's averages of VASP's r²SCAN+rVV10 elastic constants. For those a learned potential proposed how the ions follow a strain.", "known_error": "For 17 films, the value at 300 K was a median 0.75 of the measured one, and 0.55 to 1.5 for eight in ten. It told them apart no better than one constant does.", "longitudinal_and_transverse_speeds_km_per_s": [9.2, 5.87], "at_300_k_w_per_m_k": 1.5, "at_high_temperature_w_per_m_k": 2.1}, "thermodynamics": {"method": "Our harmonic sums over the same r²SCAN+rVV10 modes of our DFT code, at constant volume.", "known_error": "They weren't checked against measurements. They leave out anharmonicity, expansion, the glass transition and the configurational entropy.", "heat_capacity_j_per_g_k": {"100 K": 0.179, "150 K": 0.352, "200 K": 0.514, "250 K": 0.652, "300 K": 0.765, "400 K": 0.926, "500 K": 1.03, "600 K": 1.09}, "vibrational_entropy_at_300_k_j_per_k_and_mole_of_atoms": 10.9, "zero_point_energy_mev_per_atom": 106.0}, "vibrations": {"method": "Our sums over the same harmonic r²SCAN+rVV10 modes and Allen–Feldman diffusivities of our DFT code, with the cells pooled. A participation ratio is 1 where all atoms share a mode's energy equally.", "known_error": "They weren't checked against measurements. In four cells of various glasses, VASP's wavenumbers agreed within about 5 cm⁻¹ (root mean square). So small a cell describes the lowest band poorly, and overstates a localised mode's participation ratio.", "columns": ["per cent of the modes", "their mean diffusivity in mm²/s", "per cent of the conductivity at 300 K", "their mean participation ratio at Γ", "per cent of the infrared intensity at Γ, by the Born charges of every cell"], "by_wavenumber_per_cm": {"0 to 200": [7.4, 1.491, 31.3, 0.36, 0.5], "200 to 400": [28.5, 0.658, 46.3, 0.42, 3.4], "400 to 600": [22.7, 0.361, 15.7, 0.38, 12.7], "600 to 800": [22.4, 0.171, 4.7, 0.23, 53.3], "800 to 1000": [14.4, 0.173, 2.0, 0.15, 23.8], "1000 to 1200": [2.4, 0.051, 0.1, 0.04, 3.3], "1200 to 1400": [0.1, 0.02, 0.0, 0.02, 0.5], "1400 to 1600": [0.1, 0.0, 0.0, 0.01, 0.0], "1600 to 1800": [0.1, 0.015, 0.0, 0.01, 0.6], "1800 to 2000": [0.1, 0.029, 0.0, 0.01, 0.7], "2000 to 2200": [0.7, 0.001, 0.0, 0.01, 0.6], "2200 to 2400": [0.7, 0.001, 0.0, 0.01, 0.4], "2800 to 3000": [0.3, 0.0, 0.0, 0.01, 0.0], "3000 to 3200": [0.1, 0.0, 0.0, 0.01, 0.0]}}, "dielectric_response": {"method": "Perturbation theory in r²SCAN+rVV10 by our DFT code, on a shifted 2×2×2 mesh, with the ions' part from the harmonic modes at Γ. One soft mode can dominate that part in a cell, so these are medians over every cell.", "known_error": "These weren't checked against measurements, and defect levels in a quenched cell's gap can inflate them. In 16 cells the electronic constant was a median 7% above that of a method in VASP, and the static one 11%.", "electronic_dielectric_constant": 6.46, "static_dielectric_constant": 10.5, "mean_born_charges_e": {"C": -2.47, "H": -0.41, "N": -2.8, "Si": 2.63}}, "notes_on_the_results": {"remarks": ["1 of the 6 melts ended with crystallites or stacked layers, and is left out."]}, "run_times": ["r²SCAN+rVV10 relaxation, perturbation theory with a field and Allen–Feldman sums in our DFT code, 5 runs (103 to 106 atoms): 647 to 753 s each on 16 vCPUs (AMD EPYC)."]}